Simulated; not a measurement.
{"material": "amorphous SiO₂/largely crystalline HfO₂ with an oxide layer of Y, at 3.6×10¹⁴ cations/cm²", "family": "thinner and thicker dipole layers between amorphous silica and largely crystalline hafnia", "design": {"dopant": "Y", "codopant": null, "share": 50, "cations": 4}, "added_cations_1e14_per_cm2": {"Y": 3.63}, "method": "Learned potentials made this structure. NEP89 quenched the two films, and PET-MAD relaxed them, and then, with every mass set to 25 u, melted the middle of the stack at 5000 K, held it at 3200 K for 4.5 ps, cooled it to 1400 K in 9 ps and then to 100 K, and relaxed it. r²SCAN at 500 eV (PAW, Γ point, dipole correction) then relaxed it for up to 12 steps, towards 0.12 eV/Å. Atoms tagged 0 stayed where the potentials put them, and those tagged 2 moved as one body. The undoped stacks' and crystalline oxides' values were calculated beforehand in the DFT code, with the same PAW files. A threshold shift is the vacuum step of a blank, which is the same stack with a layer of HfO₂, less this stack's. The blank's layer has as many cations as this one. What HSE06 adds to the blank is taken from a blank with eight. No cell was tested for whether bonds still join the silica to the hafnia.", "check_against_measurements": "At this dose the method failed its check. With La, Al and Y, mean shifts from the blank were 0.165 V off, where predicting no shift gives 0.166, though the three came out in the measured order. From the stack with no layer, which wasn't the check's zero, they were 0.05 V off. The measured values were interpolated or scaled from other doses, and the other elements and quantities are unchecked at this one. Measured with Y alone, in other stacks: −0.14 V for 0.1 nm of its oxide, and −0.22 V for 0.7 nm (Zheng et al., IEEE Transactions on Electron Devices, 2022).", "limits": "There is no silicon channel, gate metal or fixed charge, and the layer was put at the interface by hand. The potentials have no explicit long-range electrostatics. PET-MAD's energies favour large dipoles more than r²SCAN's do, so it probably exaggerates differences between layers. The slab's free faces can set its gap. The melt's height is fixed by an assumed volume for each oxide, which the added thickness mostly repeats.", "note": "This is one small glass. Its step scatters from glass to glass by 0.6 to 1.2 V, depending on the layer, so only the mean of many is a prediction. A state's shares are as the DFT code divides it among the atoms, and another division would give other shares.", "zero_of_the_shifts": "The blank only adds HfO₂ to HfO₂, which should shift nothing, yet its vacuum step lies 0.21 ± 0.05 V from that of the stack with no layer, for an unknown cause. So the zero of these shifts is unsure by about that much, and those from the blank were mostly more negative than the measured ones. This layer's mean shift is negative from the blank and positive from the stack with no layer, so the calculation doesn't show which way it moves a threshold.", "threshold_shift_of_all_cells_V": {"mean": -0.165, "standard_error": 0.071, "cells": 128, "mean_from_the_stack_with_no_layer": 0.048}, "r2SCAN": {"vacuum_step_hafnia_less_silica_eV": -0.721, "slab_gap_eV": 4.119, "highest_filled_state_shares": {"O": 0.95, "Si": 0.0, "Hf": 0.05, "Y": 0.0}, "lowest_empty_state_shares": {"O": 0.44, "Si": 0.02, "Hf": 0.47, "Y": 0.07}, "threshold_shift_V": 0.062, "largest_force_left_eV_per_angstrom": 0.112, "dopants": {"Y": {"effective_coordination_number": 4.96, "oxygen_bond_angstrom": 2.235, "share_of_its_oxygens_on_Si": 0.59, "share_of_its_oxygens_on_Hf": 0.47}}, "Si_O_Si_bridges": 41, "oxygens_on_one_Si": 14, "O_O_bonds": 0}, "structure_from_the_learned_potentials": {"cell_angstrom": [10.5, 10.5, 28.0], "elements": "O O Si O O Si O O O O Si Si O Si O O Si Si Si O Si O O O Si Si O O O O Si Si O O O O Si O O O O O Si O Si Si O Si O O O O Si O O O O O O O O Si O Si Si Si O O Si O O O O O Hf O O O O O O Hf Hf Hf Hf O Hf Hf O O O O O O O Hf O Hf O O O O O O Hf O Hf Hf O O Hf O Hf O O O O O Hf Hf Hf O O Hf O O O Hf O O O Hf Hf O O Hf O O O O Hf Hf O O Y O O O O Y O Y Y O", "tags": "1001110011011110011100101001010001101000000101000011000101100111111101012112212121111221111122222121122112221122212211111111222211122122121122221111111111", "positions_angstrom": [[10.265, 5.668, 10.453], [4.109, 6.675, 7.506], [1.584, 4.051, 8.029], [9.0, 9.773, 12.712], [7.841, 6.653, 10.092], [0.883, 4.567, 10.947], [2.352, 7.379, 5.752], [8.678, 5.124, 7.646], [3.388, 1.837, 13.499], [8.737, 3.186, 9.674], [1.629, 8.667, 6.473], [9.228, 6.81, 10.886], [8.24, 4.177, 13.713], [2.051, 8.94, 9.56], [4.092, 9.868, 12.924], [1.655, 8.47, 8.099], [7.398, 9.168, 8.562], [3.206, 0.63, 12.407], [9.008, 9.779, 11.051], [1.387, 3.388, 17.497], [3.836, 0.393, 6.33], [2.869, 3.189, 7.561], [3.737, 9.249, 9.747], [0.127, 3.354, 7.864], [2.375, 4.251, 16.618], [7.943, 5.652, 6.282], [7.91, 9.407, 5.462], [9.736, 8.349, 10.725], [6.96, 10.434, 7.642], [3.69, 1.125, 10.884], [5.672, 6.67, 7.925], [6.789, 10.482, 6.021], [5.194, 10.15, 5.78], [1.78, 0.085, 9.459], [1.125, 1.605, 14.997], [5.534, 3.272, 6.687], [7.948, 2.615, 13.494], [0.074, 8.82, 5.985], [6.182, 8.06, 8.621], [6.534, 6.389, 6.594], [7.602, 4.289, 5.409], [2.514, 9.981, 6.079], [3.943, 3.288, 6.331], [1.627, 0.191, 12.576], [9.007, 8.393, 6.188], [2.667, 2.128, 14.914], [3.984, 0.674, 7.936], [2.973, 6.073, 6.5], [8.116, 2.613, 7.312], [3.692, 1.853, 5.577], [0.121, 3.15, 11.42], [1.778, 4.254, 9.638], [9.042, 3.619, 8.16], [3.614, 4.779, 5.677], [7.008, 1.477, 5.376], [5.262, 6.846, 11.025], [8.846, 6.849, 5.635], [1.705, 5.131, 12.184], [8.829, 6.538, 12.481], [8.65, 8.45, 7.786], [5.913, 5.393, 8.893], [3.407, 0.358, 9.449], [9.714, 0.72, 10.666], [9.337, 2.307, 10.88], [7.588, 5.504, 13.024], [6.399, 5.928, 10.416], [1.817, 7.968, 10.776], [6.817, 4.943, 11.687], [7.038, 2.917, 6.146], [7.693, 9.706, 10.076], [1.665, 5.462, 7.251], [6.598, 2.043, 14.177], [0.475, 6.006, 22.617], [0.923, 7.56, 17.73], [10.239, 6.135, 16.916], [8.115, 7.747, 20.608], [5.395, 0.752, 20.804], [3.915, 4.277, 17.065], [8.159, 2.495, 22.563], [3.947, 6.25, 18.956], [0.47, 2.506, 22.622], [0.058, 0.324, 13.791], [2.898, 8.016, 18.394], [0.224, 9.434, 17.411], [5.144, 5.877, 17.475], [0.468, 9.508, 22.624], [6.867, 4.246, 22.19], [7.908, 7.854, 18.587], [6.733, 9.32, 14.91], [3.558, 1.668, 16.206], [8.898, 7.77, 16.81], [6.778, 6.167, 18.567], [8.115, 4.244, 20.605], [8.159, 9.492, 22.569], [5.394, 4.252, 20.8], [1.617, 7.757, 22.195], [0.145, 0.754, 20.806], [2.774, 0.517, 18.398], [2.865, 7.763, 20.608], [0.875, 0.864, 17.624], [9.289, 5.963, 18.858], [8.115, 0.743, 20.61], [5.394, 7.755, 20.802], [6.743, 2.483, 18.785], [5.185, 2.587, 17.379], [0.142, 7.756, 20.808], [4.279, 2.502, 21.089], [6.866, 7.747, 22.193], [6.142, 0.895, 16.853], [6.944, 6.446, 14.135], [1.615, 0.756, 22.198], [8.164, 5.991, 22.563], [9.53, 2.501, 21.092], [4.024, 2.138, 18.884], [5.718, 2.5, 22.617], [2.911, 9.508, 22.568], [6.396, 4.22, 17.034], [9.266, 4.237, 16.865], [7.919, 4.263, 18.475], [7.347, 0.589, 15.341], [10.206, 2.374, 17.096], [9.299, 2.527, 18.862], [3.166, 7.462, 13.948], [7.62, 0.644, 18.585], [2.866, 4.254, 20.604], [2.916, 6.007, 22.558], [2.913, 2.51, 22.566], [9.532, 6.0, 21.091], [1.539, 9.506, 19.035], [4.436, 7.513, 16.723], [2.641, 9.5, 16.752], [9.528, 9.503, 21.095], [6.864, 0.747, 22.195], [8.767, 0.778, 16.864], [5.722, 6.0, 22.614], [4.283, 6.003, 21.086], [6.736, 9.39, 18.496], [0.144, 4.251, 20.806], [9.288, 9.53, 18.897], [4.088, 9.554, 18.962], [1.62, 4.254, 22.193], [4.278, 9.504, 21.093], [5.717, 9.5, 22.621], [2.865, 0.761, 20.611], [1.677, 5.941, 14.124], [10.208, 6.482, 14.934], [10.295, 9.533, 15.218], [8.123, 2.222, 11.951], [1.76, 5.704, 16.404], [3.697, 7.937, 11.815], [9.044, 1.673, 14.337], [4.173, 8.97, 15.157], [8.541, 7.944, 14.465], [2.474, 3.776, 15.021]]}, "structure_after_r2SCAN": {"cell_angstrom": [10.5, 10.5, 28.0], "elements": "O O Si O O Si O O O O Si Si O Si O O Si Si Si O Si O O O Si Si O O O O Si Si O O O O Si O O O O O Si O Si Si O Si O O O O Si O O O O O O O O Si O Si Si Si O O Si O O O O O Hf O O O O O O Hf Hf Hf Hf O Hf Hf O O O O O O O Hf O Hf O O O O O O Hf O Hf Hf O O Hf O Hf O O O O O Hf Hf Hf O O Hf O O O Hf O O O Hf Hf O O Hf O O O O Hf Hf O O Y O O O O Y O Y Y O", "tags": "1001110011011110011100101001010001101000000101000011000101100111111101012112212121111221111122222121122112221122212211111111222211122122121122221111111111", "positions_angstrom": [[10.339, 5.675, 10.376], [4.109, 6.675, 7.506], [1.584, 4.051, 8.029], [9.164, 9.821, 12.59], [7.921, 6.644, 9.989], [0.926, 4.563, 10.92], [2.352, 7.379, 5.752], [8.678, 5.124, 7.646], [3.504, 2.038, 13.297], [8.717, 3.24, 9.671], [1.629, 8.667, 6.473], [9.315, 6.843, 10.765], [8.476, 4.249, 13.572], [2.086, 8.932, 9.559], [4.297, 10.051, 12.822], [1.655, 8.47, 8.099], [7.398, 9.168, 8.562], [3.36, 0.766, 12.3], [9.1, 9.805, 10.943], [1.545, 3.484, 17.304], [3.836, 0.393, 6.33], [2.869, 3.189, 7.561], [3.775, 9.278, 9.698], [0.127, 3.354, 7.864], [2.534, 4.376, 16.464], [7.943, 5.652, 6.282], [7.91, 9.407, 5.462], [9.826, 8.382, 10.558], [6.96, 10.434, 7.642], [3.783, 1.22, 10.759], [5.672, 6.67, 7.925], [6.789, 10.482, 6.021], [5.194, 10.15, 5.78], [1.796, 0.073, 9.475], [1.268, 1.751, 14.813], [5.534, 3.272, 6.687], [8.091, 2.703, 13.419], [0.074, 8.82, 5.985], [6.182, 8.06, 8.621], [6.534, 6.389, 6.594], [7.602, 4.289, 5.409], [2.514, 9.981, 6.079], [3.943, 3.288, 6.331], [1.806, 0.259, 12.467], [9.007, 8.393, 6.188], [2.805, 2.293, 14.728], [3.984, 0.674, 7.936], [2.973, 6.073, 6.5], [8.116, 2.613, 7.312], [3.692, 1.853, 5.577], [0.155, 3.144, 11.358], [1.827, 4.234, 9.622], [9.042, 3.619, 8.16], [3.614, 4.779, 5.677], [7.008, 1.477, 5.376], [5.407, 6.907, 11.028], [8.846, 6.849, 5.635], [1.736, 5.106, 12.16], [8.916, 6.635, 12.36], [8.65, 8.45, 7.786], [5.913, 5.393, 8.893], [3.412, 0.378, 9.42], [9.751, 0.752, 10.501], [9.371, 2.317, 10.81], [7.737, 5.566, 12.954], [6.483, 5.942, 10.385], [1.924, 7.974, 10.8], [6.926, 4.977, 11.655], [7.038, 2.917, 6.146], [7.715, 9.691, 10.074], [1.665, 5.462, 7.251], [6.738, 2.193, 14.13], [0.647, 6.131, 22.41], [1.086, 7.696, 17.551], [10.406, 6.267, 16.754], [8.287, 7.872, 20.401], [5.567, 0.877, 20.596], [4.078, 4.405, 16.881], [8.332, 2.621, 22.356], [4.128, 6.371, 18.752], [0.642, 2.631, 22.415], [0.222, 0.426, 13.648], [3.057, 8.133, 18.212], [0.386, 9.561, 17.239], [5.309, 6.006, 17.263], [0.64, 9.634, 22.416], [7.039, 4.372, 21.983], [8.061, 7.975, 18.397], [6.895, 9.406, 14.752], [3.732, 1.802, 15.973], [9.071, 7.898, 16.624], [6.943, 6.286, 18.357], [8.287, 4.37, 20.398], [8.332, 9.617, 22.362], [5.566, 4.377, 20.593], [1.789, 7.882, 21.987], [0.317, 0.879, 20.599], [2.923, 0.642, 18.227], [3.037, 7.888, 20.4], [1.027, 0.988, 17.435], [9.457, 6.088, 18.659], [8.287, 0.869, 20.403], [5.566, 7.88, 20.595], [6.906, 2.612, 18.568], [5.349, 2.709, 17.168], [0.315, 7.882, 20.6], [4.451, 2.628, 20.882], [7.038, 7.872, 21.986], [6.264, 0.969, 16.691], [7.134, 6.475, 14.11], [1.787, 0.882, 21.99], [8.336, 6.116, 22.356], [9.702, 2.626, 20.885], [4.194, 2.265, 18.672], [5.89, 2.625, 22.41], [3.083, 9.633, 22.361], [6.566, 4.341, 16.827], [9.44, 4.357, 16.665], [8.082, 4.382, 18.261], [7.481, 0.671, 15.214], [10.356, 2.48, 16.879], [9.46, 2.636, 18.649], [3.336, 7.636, 13.824], [7.772, 0.761, 18.412], [3.038, 4.38, 20.397], [3.088, 6.132, 22.351], [3.085, 2.635, 22.359], [9.704, 6.126, 20.884], [1.7, 9.63, 18.86], [4.584, 7.635, 16.528], [2.787, 9.64, 16.577], [9.7, 9.629, 20.888], [7.036, 0.872, 21.988], [8.919, 0.856, 16.688], [5.894, 6.126, 22.407], [4.455, 6.129, 20.879], [6.894, 9.503, 18.313], [0.316, 4.377, 20.599], [9.441, 9.648, 18.712], [4.247, 9.678, 18.755], [1.792, 4.379, 21.985], [4.45, 9.629, 20.886], [5.889, 9.625, 22.414], [3.038, 0.886, 20.404], [1.857, 6.101, 13.999], [10.386, 6.608, 14.767], [10.498, 9.64, 15.054], [8.188, 2.203, 11.901], [1.926, 5.835, 16.275], [3.883, 8.092, 11.752], [9.196, 1.76, 14.236], [4.327, 9.159, 15.048], [8.699, 8.04, 14.322], [2.615, 3.931, 14.859]]}, "run_times": ["melt and quench of 2 cells with the learned potential PET-MAD, 64 runs (154 atoms): 2,004 to 4,438 s each on 4 vCPUs (AMD EPYC, Intel Xeon).", "r²SCAN relaxation, 128 runs (154 atoms): 98 to 738 s each on 16 vCPUs (AMD EPYC, Intel Xeon).", "HSE06 single point, 4 runs (154 atoms): 364 to 607 s each on 16 vCPUs (AMD EPYC)."]}